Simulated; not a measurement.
{"material": "amorphous SiO₂/largely crystalline HfO₂ with an oxide layer of Ge, at 10.9×10¹⁴ cations/cm²", "family": "thinner and thicker dipole layers between amorphous silica and largely crystalline hafnia", "design": {"dopant": "Ge", "codopant": null, "share": 50, "cations": 12}, "added_cations_1e14_per_cm2": {"Ge": 10.88}, "method": "Learned potentials made this structure. NEP89 quenched the two films, and PET-MAD relaxed them, and then, with every mass set to 25 u, melted the middle of the stack at 5000 K, held it at 3200 K for 4.5 ps, cooled it to 1400 K in 9 ps and then to 100 K, and relaxed it. r²SCAN at 500 eV (PAW, Γ point, dipole correction) then relaxed it for up to 12 steps, towards 0.12 eV/Å. Atoms tagged 0 stayed where the potentials put them, and those tagged 2 moved as one body. The undoped stacks' and crystalline oxides' values were calculated beforehand in the DFT code, with the same PAW files. A threshold shift is the vacuum step of a blank, which is the same stack with a layer of HfO₂, less this stack's. The blank's layer has as many cations as this one. What HSE06 adds to the blank is taken from a blank with eight. No cell was tested for whether bonds still join the silica to the hafnia.", "check_against_measurements": "At this dose the method failed its check. With La, Al and Y, mean shifts from the blank were 0.37 V off, where predicting no shift gives 0.29, though the three came out in the measured order. From the stack with no layer, which wasn't the check's zero, they were 0.20 V off. The measured values were interpolated or scaled from other doses, and the other elements and quantities are unchecked at this one. No measured shift was compared for Ge.", "limits": "There is no silicon channel, gate metal or fixed charge, and the layer was put at the interface by hand. The potentials have no explicit long-range electrostatics. PET-MAD's energies favour large dipoles more than r²SCAN's do, so it probably exaggerates differences between layers. The slab's free faces can set its gap. The melt's height is fixed by an assumed volume for each oxide, which the added thickness mostly repeats.", "note": "This is one small glass. Its step scatters from glass to glass by 0.6 to 1.2 V, depending on the layer, so only the mean of many is a prediction. A state's shares are as the DFT code divides it among the atoms, and another division would give other shares.", "zero_of_the_shifts": "The blank only adds HfO₂ to HfO₂, which should shift nothing, yet its vacuum step lies 0.41 ± 0.05 V from that of the stack with no layer, for an unknown cause. So the zero of these shifts is unsure by about that much, and those from the blank were mostly more negative than the measured ones. This layer's mean shift is negative from the blank and positive from the stack with no layer, so the calculation doesn't show which way it moves a threshold.", "threshold_shift_of_all_cells_V": {"mean": -0.323, "standard_error": 0.074, "cells": 127, "mean_from_the_stack_with_no_layer": 0.088}, "r2SCAN": {"vacuum_step_hafnia_less_silica_eV": -0.654, "slab_gap_eV": 2.649, "highest_filled_state_shares": {"O": 0.96, "Si": 0.0, "Hf": 0.04, "Ge": 0.0}, "lowest_empty_state_shares": {"O": 0.59, "Si": 0.02, "Hf": 0.03, "Ge": 0.35}, "threshold_shift_V": -0.783, "largest_force_left_eV_per_angstrom": 0.103, "dopants": {"Ge": {"effective_coordination_number": 4.03, "oxygen_bond_angstrom": 1.762, "share_of_its_oxygens_on_Si": 0.39, "share_of_its_oxygens_on_Hf": 0.28}}, "Si_O_Si_bridges": 40, "oxygens_on_one_Si": 16, "O_O_bonds": 0}, "structure_from_the_learned_potentials": {"cell_angstrom": [10.5, 10.5, 30.0], "elements": "O O O O Si O Si O O O O O Si O O Si Si Si O Si Si O O O Si O Si O O Si O O O Si O O O O O Si Si O O Si O O O O O Si Si O O O O O O Si Si O Si O O O Si Si O O Si O O Si O Hf Hf O O O O O O O O O O O O Hf O O Hf Hf O O O Hf Hf O O Hf O Hf Hf O Hf Hf Hf Hf O O Hf O Hf O O O O O O O O O O Hf O O O O Hf Hf Hf Hf O O O O Hf O Hf O O Hf O O O O Ge O O O Ge O Ge O O Ge O Ge O O O O O Ge O O O Ge Ge O O O O O Ge Ge Ge O Ge O", "tags": "010011110010000101000110111100010010000011101100100010111111000110101101212112222211122112221222111211121121112222121111211121222112122222212111111111111111111111111111111111111111", "positions_angstrom": [[7.958, 3.794, 7.417], [6.259, 8.663, 9.833], [5.118, 6.359, 5.117], [9.864, 5.05, 5.866], [2.91, 9.675, 9.325], [0.522, 3.109, 9.338], [0.255, 6.835, 13.33], [6.069, 10.497, 11.808], [9.252, 0.925, 7.569], [0.346, 1.408, 5.436], [0.257, 8.231, 14.176], [6.62, 9.999, 7.431], [1.799, 3.466, 8.38], [5.679, 4.941, 7.206], [5.818, 0.955, 5.258], [1.792, 7.436, 10.752], [1.825, 1.175, 6.113], [7.05, 9.743, 10.753], [1.164, 7.209, 6.324], [4.845, 2.131, 5.809], [5.746, 4.946, 5.573], [6.218, 3.725, 9.495], [6.308, 2.621, 11.941], [1.703, 10.051, 6.119], [10.021, 3.336, 10.546], [3.152, 3.968, 14.281], [8.754, 5.856, 11.38], [4.526, 4.65, 11.773], [5.318, 7.782, 7.447], [0.31, 5.913, 6.898], [3.46, 8.271, 5.772], [10.007, 4.876, 11.019], [8.858, 8.914, 8.598], [5.643, 9.071, 8.38], [2.783, 8.725, 10.65], [2.117, 8.838, 8.197], [7.311, 4.863, 5.108], [4.976, 3.59, 5.057], [1.847, 2.175, 7.401], [2.095, 8.552, 6.599], [9.524, 7.55, 9.161], [8.297, 9.114, 11.657], [7.634, 0.352, 9.713], [9.296, 1.217, 5.939], [9.281, 6.655, 12.688], [3.093, 3.668, 9.347], [4.357, 10.012, 8.698], [9.771, 6.56, 7.924], [8.456, 6.815, 10.131], [6.4, 3.652, 7.89], [5.002, 7.804, 5.847], [8.697, 2.614, 5.363], [0.392, 7.746, 10.009], [8.28, 0.032, 5.39], [10.181, 0.375, 9.972], [5.913, 4.254, 14.336], [2.616, 6.195, 10.109], [9.023, 0.043, 8.905], [6.776, 1.229, 12.616], [1.456, 7.023, 12.274], [6.719, 10.214, 5.794], [3.318, 1.574, 5.535], [5.481, 2.404, 7.319], [4.385, 6.636, 13.678], [6.439, 10.321, 15.31], [8.514, 4.124, 5.921], [2.274, 0.597, 9.698], [6.064, 8.851, 5.169], [7.076, 3.55, 10.849], [7.432, 4.952, 11.616], [1.253, 4.799, 7.631], [6.151, 4.293, 15.96], [6.204, 2.371, 23.119], [8.849, 9.608, 20.794], [7.668, 2.369, 24.512], [4.676, 4.224, 16.654], [10.288, 3.716, 21.002], [0.95, 5.872, 23.123], [0.951, 9.376, 23.119], [0.953, 2.374, 23.129], [8.926, 9.384, 22.922], [3.714, 7.625, 24.878], [5.315, 0.218, 16.384], [9.674, 1.666, 16.453], [1.2, 2.009, 18.71], [6.521, 4.117, 24.941], [3.678, 9.386, 22.923], [0.49, 5.962, 16.352], [0.962, 10.27, 15.93], [3.713, 4.123, 24.889], [5.09, 7.62, 23.413], [7.673, 5.868, 24.511], [9.495, 7.506, 16.682], [1.276, 7.624, 24.931], [8.929, 2.372, 22.93], [5.084, 0.622, 23.411], [8.736, 2.288, 20.777], [7.797, 10.043, 16.195], [1.887, 5.191, 20.061], [10.335, 0.624, 23.414], [4.874, 0.537, 21.292], [8.198, 6.064, 17.77], [3.675, 9.392, 20.883], [6.526, 7.619, 24.937], [3.657, 5.84, 20.816], [3.442, 8.002, 17.856], [7.673, 9.373, 24.508], [5.348, 2.322, 20.478], [10.074, 0.69, 21.277], [2.101, 10.338, 20.259], [2.423, 5.872, 24.508], [6.2, 9.371, 23.123], [2.421, 2.373, 24.517], [8.96, 4.123, 24.885], [4.583, 4.077, 21.143], [1.269, 0.621, 24.94], [7.039, 3.204, 20.607], [6.87, 5.648, 16.391], [1.477, 8.278, 18.576], [7.672, 0.652, 20.289], [8.96, 0.621, 24.886], [10.116, 7.903, 21.147], [4.189, 6.472, 18.943], [6.15, 7.507, 19.631], [6.518, 0.622, 24.937], [9.351, 4.626, 16.497], [3.711, 0.624, 24.885], [1.272, 4.125, 24.943], [10.338, 7.624, 23.409], [0.587, 3.826, 19.242], [1.172, 0.04, 18.601], [10.337, 4.121, 23.417], [7.373, 8.361, 20.783], [8.928, 5.874, 22.925], [8.965, 7.625, 24.879], [3.68, 5.869, 22.925], [2.422, 9.376, 24.507], [3.678, 2.376, 22.931], [5.085, 4.118, 23.416], [7.086, 5.778, 19.297], [6.202, 5.867, 23.126], [0.849, 7.04, 19.961], [4.93, 7.492, 21.303], [7.077, 3.018, 16.482], [1.877, 4.303, 12.045], [9.63, 9.752, 18.568], [4.518, 4.904, 13.506], [6.005, 8.998, 14.446], [0.535, 5.671, 14.417], [1.821, 4.522, 16.904], [4.553, 8.056, 14.681], [1.918, 7.485, 16.226], [3.126, 3.69, 16.065], [3.147, 9.098, 14.336], [8.364, 1.234, 12.304], [9.333, 10.284, 12.475], [4.692, 9.002, 19.133], [10.487, 1.006, 15.065], [0.192, 2.337, 11.704], [2.475, 7.595, 20.974], [9.125, 3.086, 18.707], [3.068, 1.972, 16.255], [4.614, 7.654, 16.354], [1.138, 0.784, 11.009], [6.552, 1.033, 14.218], [7.422, 7.999, 18.016], [2.494, 1.48, 12.125], [1.604, 8.822, 15.1], [1.65, 2.786, 12.875], [0.562, 10.13, 12.234], [10.312, 5.769, 18.554], [4.668, 1.898, 18.664], [2.954, 10.172, 17.604], [9.385, 10.475, 14.234], [8.664, 8.995, 17.273], [4.089, 1.0, 17.31], [3.065, 4.666, 10.791], [8.49, 2.951, 10.29], [8.762, 3.034, 16.982], [0.84, 2.41, 14.402]]}, "structure_after_r2SCAN": {"cell_angstrom": [10.5, 10.5, 30.0], "elements": "O O O O Si O Si O O O O O Si O O Si Si Si O Si Si O O O Si O Si O O Si O O O Si O O O O O Si Si O O Si O O O O O Si Si O O O O O O Si Si O Si O O O Si Si O O Si O O Si O Hf Hf O O O O O O O O O O O O Hf O O Hf Hf O O O Hf Hf O O Hf O Hf Hf O Hf Hf Hf Hf O O Hf O Hf O O O O O O O O O O Hf O O O O Hf Hf Hf Hf O O O O Hf O Hf O O Hf O O O O Ge O O O Ge O Ge O O Ge O Ge O O O O O Ge O O O Ge Ge O O O O O Ge Ge Ge O Ge O", "tags": "010011110010000101000110111100010010000011101100100010111111000110101101212112222211122112221222111211121121112222121111211121222112122222212111111111111111111111111111111111111111", "positions_angstrom": [[7.958, 3.794, 7.417], [6.257, 8.668, 9.829], [5.118, 6.359, 5.117], [9.864, 5.05, 5.866], [2.907, 9.665, 9.343], [0.512, 3.121, 9.332], [0.154, 6.846, 13.347], [6.028, 10.505, 11.786], [9.252, 0.925, 7.569], [0.346, 1.408, 5.436], [0.112, 8.249, 14.175], [6.62, 9.999, 7.431], [1.799, 3.466, 8.38], [5.679, 4.941, 7.206], [5.818, 0.955, 5.258], [1.743, 7.438, 10.788], [1.825, 1.175, 6.113], [7.03, 9.757, 10.753], [1.164, 7.209, 6.324], [4.845, 2.131, 5.809], [5.746, 4.946, 5.573], [6.204, 3.718, 9.488], [6.261, 2.622, 11.937], [1.703, 10.051, 6.119], [10.0, 3.334, 10.54], [3.009, 3.914, 14.301], [8.706, 5.848, 11.364], [4.444, 4.678, 11.816], [5.318, 7.782, 7.447], [0.31, 5.913, 6.898], [3.46, 8.271, 5.772], [9.967, 4.878, 11.005], [8.858, 8.914, 8.598], [5.643, 9.071, 8.38], [2.761, 8.705, 10.662], [2.117, 8.838, 8.197], [7.311, 4.863, 5.108], [4.976, 3.59, 5.057], [1.847, 2.175, 7.401], [2.095, 8.552, 6.599], [9.506, 7.546, 9.161], [8.258, 9.125, 11.673], [7.634, 0.356, 9.714], [9.296, 1.217, 5.939], [9.2, 6.656, 12.67], [3.078, 3.673, 9.363], [4.357, 10.012, 8.698], [9.771, 6.56, 7.924], [8.424, 6.806, 10.108], [6.4, 3.652, 7.89], [5.002, 7.804, 5.847], [8.697, 2.614, 5.363], [0.359, 7.764, 10.023], [8.28, 0.032, 5.39], [10.188, 0.372, 9.956], [5.768, 4.239, 14.357], [2.541, 6.182, 10.142], [9.021, 0.042, 8.908], [6.701, 1.229, 12.634], [1.379, 7.035, 12.309], [6.719, 10.214, 5.794], [3.318, 1.574, 5.535], [5.481, 2.404, 7.319], [4.218, 6.616, 13.783], [6.241, 10.332, 15.344], [8.514, 4.124, 5.921], [2.265, 0.578, 9.748], [6.064, 8.851, 5.169], [7.049, 3.533, 10.849], [7.393, 4.939, 11.605], [1.253, 4.799, 7.631], [5.986, 4.284, 15.982], [5.776, 2.263, 23.208], [8.459, 9.531, 20.885], [7.241, 2.26, 24.6], [4.509, 4.229, 16.67], [9.92, 3.635, 21.115], [0.523, 5.763, 23.211], [0.523, 9.267, 23.207], [0.526, 2.266, 23.217], [8.499, 9.276, 23.01], [3.287, 7.517, 24.966], [5.092, 0.266, 16.381], [9.523, 1.685, 16.486], [0.916, 1.989, 18.832], [6.093, 4.008, 25.03], [3.25, 9.277, 23.011], [0.273, 5.952, 16.39], [0.822, 10.29, 15.962], [3.285, 4.015, 24.977], [4.663, 7.511, 23.501], [7.246, 5.76, 24.599], [9.261, 7.504, 16.731], [0.848, 7.516, 25.019], [8.501, 2.264, 23.018], [4.657, 0.513, 23.5], [8.378, 2.206, 20.871], [7.581, 10.037, 16.248], [1.534, 5.133, 20.169], [9.907, 0.516, 23.502], [4.5, 0.442, 21.382], [7.978, 6.046, 17.842], [3.357, 9.291, 20.978], [6.098, 7.511, 25.026], [3.31, 5.745, 20.904], [3.166, 7.954, 17.932], [7.246, 9.265, 24.596], [5.066, 2.225, 20.61], [9.687, 0.59, 21.367], [1.792, 10.248, 20.335], [1.995, 5.763, 24.596], [5.773, 9.262, 23.211], [1.994, 2.264, 24.605], [8.533, 4.015, 24.973], [4.218, 3.97, 21.216], [0.841, 0.513, 25.029], [6.72, 3.181, 20.774], [6.705, 5.636, 16.412], [1.2, 8.223, 18.624], [7.268, 0.596, 20.384], [8.532, 0.512, 24.975], [9.739, 7.841, 21.165], [3.851, 6.403, 19.016], [5.843, 7.422, 19.712], [6.09, 0.513, 25.025], [9.168, 4.594, 16.531], [3.283, 0.516, 24.973], [0.845, 4.017, 25.031], [9.91, 7.516, 23.498], [0.245, 3.776, 19.39], [0.914, 0.02, 18.676], [9.909, 4.012, 23.505], [6.983, 8.285, 20.919], [8.5, 5.766, 23.014], [8.537, 7.517, 24.967], [3.253, 5.761, 23.014], [1.994, 9.268, 24.595], [3.25, 2.268, 23.019], [4.658, 4.009, 23.505], [6.823, 5.726, 19.319], [5.774, 5.759, 23.214], [0.538, 7.015, 20.029], [4.582, 7.375, 21.374], [6.891, 2.994, 16.479], [1.809, 4.283, 12.059], [9.364, 9.758, 18.626], [4.371, 4.896, 13.553], [5.817, 8.991, 14.504], [0.387, 5.69, 14.45], [1.67, 4.587, 16.894], [4.376, 8.048, 14.777], [1.697, 7.497, 16.265], [2.952, 3.696, 16.107], [2.986, 9.09, 14.388], [8.3, 1.238, 12.347], [9.261, 10.284, 12.542], [4.406, 8.923, 19.225], [10.351, 1.026, 15.111], [0.153, 2.335, 11.699], [2.127, 7.519, 21.078], [8.809, 3.042, 18.764], [2.844, 1.991, 16.368], [4.407, 7.676, 16.456], [1.101, 0.773, 11.045], [6.419, 1.012, 14.221], [7.207, 7.984, 18.143], [2.432, 1.472, 12.185], [1.436, 8.836, 15.139], [1.584, 2.781, 12.925], [0.483, 10.148, 12.278], [10.04, 5.72, 18.61], [4.472, 1.842, 18.75], [2.73, 10.164, 17.698], [9.255, 10.468, 14.294], [8.421, 8.976, 17.336], [3.875, 0.978, 17.383], [3.001, 4.656, 10.819], [8.468, 2.936, 10.298], [8.556, 3.015, 17.021], [0.691, 2.412, 14.407]]}, "run_times": ["melt and quench of 2 cells with the learned potential PET-MAD, 64 runs (180 atoms): 3,212 to 9,440 s each on 4 vCPUs (AMD EPYC, Intel Xeon).", "r²SCAN relaxation, 128 runs (180 atoms): 86 to 940 s each on 16 vCPUs (AMD EPYC, Intel Xeon).", "HSE06 single point, 4 runs (180 atoms): 495 to 1,134 s each on 16 vCPUs (AMD EPYC)."]}